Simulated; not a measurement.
{"formula": "La3YSe4", "space_group": "Cmmm", "property": "orbital make-up of the electronic states", "method": {"name": "r²SCAN+rVV10, with Löwdin's projections of the states", "program": "our DFT code", "known_error": "In our tests on 61 crystals, our DFT code and VASP agreed within 0.05 eV on a centre and 1 point on a share nine times in ten, but another choice of orbitals often changes a share by 10 to 60% of itself, and typically moves a centre by 0.1 eV, or by 0.3 for an early metal's d and 0.7 for a metal's p."}, "notes": ["Our DFT code projects the states on free atoms' orbitals, made orthogonal by Löwdin's method, and our own script averages over energy, so counts and shares are approximate.", "A shell's centre is the mean energy of the middle 80% of its filled states, over all its element's atoms, and its marks are the means around their 10% and 90% points. Its count includes its share of the bonds, so a formally empty shell has one too.", "Energies are from the Fermi level, and states are counted down to −12 eV, or −17 for La 5d, Y 4d and Se 4p. A shell may have gaps between its marks, so its centre is a mean and needn't be a level. Weight in a distant band can pull a mark far out, and the centre too.", "Densities of states are of both spins, and are converged to about 5%, except beside narrow peaks and in dips. Those at the Fermi level are averaged over about 0.1 eV, so beside a steep edge they take in its tail.", "The rest of the states lies in shells that aren't named, such as most elements' outer s, or in no orbital, as between the atoms. Most metals' empty p shells aren't projected on, so their neighbours' counts and shares take in part of that weight.", "The d shells of La and Y are wide enough to take in part of the neighbours' states, so their weight in the filled states and at the Fermi level can be too high.", "The f shell of La is empty in the free atom, so its count is mixed in from other states, and its weight in the filled states and at the Fermi level depends much on the projection.", "These states are calculated without spin–orbit coupling, which would split Se 4p."], "structure": {"cell": {"a": 8.504, "b": 12.006, "c": 4.227}, "sites": [["La", "2a", 0, 0, 0], ["La", "4f", 0.25, 0.25, 0.5], ["Y", "2b", 0.5, 0, 0], ["Se", "4h", 0.2639, 0, 0.5], ["Se", "4i", 0, 0.2573, 0]], "relaxed_in": "r²SCAN+rVV10", "starting_structure": "a calculated one from the Alexandria database"}, "values": {"filled_shells": {"La 5d": {"electrons_per_atom": 2.2, "centre_eV": null, "lower_mark_eV": null, "upper_mark_eV": -0.3}, "La 4f": {"electrons_per_atom": 0.2, "centre_eV": -2.25, "lower_mark_eV": -4.9, "upper_mark_eV": -0.1}, "Y 4d": {"electrons_per_atom": 2.0, "centre_eV": null, "lower_mark_eV": null, "upper_mark_eV": -0.3}, "Se 4p": {"electrons_per_atom": 4.5, "centre_eV": -4.64, "lower_mark_eV": -5.6, "upper_mark_eV": -3.9}}, "states_at_the_fermi_level_per_eV_per_atom": 0.57, "mean_states_per_eV_per_atom_in_ranges_from_the_fermi_level": {"−1.5 to 0 eV": 0.31, "−0.3 to 0 eV": 0.52, "0 to 0.3 eV": 0.62, "0 to 1.5 eV": 1.24}, "shares_at_the_fermi_level_percent": {"La 5d": 56, "Y 4d": 17, "La 4f": 15, "Se 4p": 6, "the rest": 6}, "states_at_the_fermi_level_per_eV_per_atom_of_its_element": {"La 5d": 0.85, "La 4f": 0.22, "Y 4d": 0.77, "Se 4p": 0.069}}, "ground_state": {"method": "r²SCAN+rVV10", "program": "our DFT code", "energy_above_hull_meV_per_atom": 11, "magnetic_order": "none"}, "notes_on_the_results": {"notes": ["Part of La 5d lies far down, among the s bands, which pull its lower mark down to −9.5 eV, and can pull its centre too, which comes out at −3.35 eV, so neither is given as a value.", "Part of Y 4d lies far down, among the s bands, which pull its lower mark down to −9.7 eV, and can pull its centre too, which comes out at −3.55 eV, so neither is given as a value.", "Within 1.5 eV of the Fermi level the density of states, per eV and atom and averaged over about 0.1 eV, is highest (4.58) at the upper end of that range. Within 1.5 eV of the Fermi level it is lowest (0.12) at the lower end of that range."]}, "run_times": {"this_property": ["Our DFT code, r²SCAN+rVV10 single point with density of states (8 atoms, 225 k-points, 1,600-point k-mesh for the density of states): 25 s on 16 vCPUs (AMD EPYC)."]}}